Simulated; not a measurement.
{"formula": "MgCdZn2S4", "space_group": "I-42m", "property": "Seebeck coefficient against doping and temperature", "of": {"carriers": "holes"}, "method": {"name": "Boltzmann equation at a constant relaxation time, on r²SCAN's bands with spin–orbit coupling", "program": "The DFT code and BoltzTraP2 26.3.1"}, "notes": ["BoltzTraP2 interpolated the bands from 193 k-points that symmetry leaves distinct, and misses further points near the edges by about 1 meV.", "Each mass is that of one parabolic band with as many holes and the same conductivity or Seebeck coefficient.", "The values without an axis are for grains of all orientations side by side.", "While one sign of carrier conducts, the coefficient depends on how the relaxation time changes with energy, and not on its length. The second set of values has scattering in proportion to the density of states, which in doped crystals missed measurements by more, nearly always falling short, and sometimes had the wrong sign.", "Doping only moves the Fermi level in the static crystal's bands, which is crude at 10²¹ per cm³. Phonon drag and polarons are left out, and whether the crystal can be so doped or so heated isn't calculated.", "The remaining notes are on the crystal's structure and ground state.", "The gap in r²SCAN is typically 20 to 30% too narrow, by our tests."], "caution": "Some of these results are doubtful; see the notes after them.", "values": {"net_doping_per_cm3": [1e+18, 1e+19, 1e+20, 1e+21], "seebeck_coefficient_microvolt_per_K": {"300 K": [608, 412, 228, 86], "600 K": [718, 520, 325, 148], "900 K": [773, 574, 377, 189]}, "seebeck_coefficient_with_scattering_by_density_of_states_microvolt_per_K": {"300 K": [505, 312, 150, 56], "600 K": [640, 442, 254, 103], "900 K": [706, 508, 313, 138]}, "seebeck_coefficient_by_axis_microvolt_per_K": {"a": {"300 K": [605, 409, 226, 86], "600 K": [718, 520, 325, 149], "900 K": [773, 575, 378, 190]}, "c": {"300 K": [615, 418, 233, 84], "600 K": [720, 522, 326, 147], "900 K": [772, 574, 377, 188]}}, "conductivity_over_relaxation_time_1e18_per_ohm_m_s": {"300 K": [0.025, 0.25, 2.4, 25], "600 K": [0.024, 0.24, 2.4, 24], "900 K": [0.024, 0.24, 2.4, 24]}, "conductivity_over_relaxation_time_by_axis_1e18_per_ohm_m_s": {"a": {"300 K": [0.025, 0.25, 2.5, 25], "600 K": [0.025, 0.25, 2.5, 25], "900 K": [0.024, 0.24, 2.4, 24]}, "c": {"300 K": [0.023, 0.23, 2.3, 24], "600 K": [0.023, 0.23, 2.3, 24], "900 K": [0.023, 0.23, 2.3, 23]}}, "fermi_level_below_the_valence_band_top_eV": {"300 K": [-0.1, -0.04, 0.03, 0.15], "600 K": [-0.28, -0.16, -0.04, 0.13], "900 K": [-0.48, -0.3, -0.12, 0.1]}, "conductivity_mass_in_electron_masses": {"300 K": [1.1, 1.1, 1.2, 1.1], "600 K": [1.2, 1.2, 1.2, 1.2], "900 K": [1.2, 1.2, 1.2, 1.2]}, "seebeck_mass_in_electron_masses": {"300 K": [2.4, 2.5, 2.6, 3.0], "600 K": [2.9, 2.9, 2.9, 3.0], "900 K": [2.9, 2.9, 2.9, 2.9]}, "highest_power_factor_over_relaxation_time_1e10_W_per_m_K2_s": {"300 K": 19, "600 K": 53, "900 K": 84}, "doping_at_that_power_factor_per_cm3": {"300 K": 6e+20, "600 K": 1e+21, "900 K": 1e+21}, "seebeck_coefficient_at_that_power_factor_microvolt_per_K": {"300 K": 110, "600 K": 148, "900 K": 189}, "gap_of_these_bands_eV": 2.59}, "structure": {"cell": {"a": 5.55, "c": 11.262}, "sites": [["Mg", "2a", 0, 0, 0], ["Cd", "2b", 0, 0, 0.5], ["Zn", "4d", 0, 0.5, 0.25], ["S", "8i", 0.2425, 0.2425, 0.1347]], "relaxed_in": "r²SCAN", "starting_structure": "a calculated one from the Alexandria database"}, "ground_state": {"method": "r²SCAN", "program": "dft", "energy_above_hull_meV_per_atom": 25, "magnetic_order": "none"}, "notes_on_the_results": {"notes": ["The bands have a gap of 2.59 eV, against a gap of 2.61 eV without spin–orbit coupling.", "Within 0.3 eV of their top, the valence bands have maxima at Γ (one valley), at Γ (one valley, 0.02 eV lower) and at Γ (one valley, 0.08 eV lower).", "The highest power factor is sought among the dopings of 10¹⁷ to 10²¹ per cm³ that give the coefficient the carriers' own sign, and leave the Fermi level within 0.5 eV of the gap. At 600 and 900 K it is still rising at one of those limits."], "on_the_method": {"known_error": "In our only tests with gaps over 1 eV in r²SCAN, on three oxides and TiCoSb, whose gaps reach 2.2 eV, it fell short of all 14 measured coefficients, typically by a third."}}, "run_times": {"this_property": ["r²SCAN+SOC single point with band energies, 3 runs (8 atoms, 75 k-points): from 12 s (bands at 30 k-points) to 38 s (bands at 100 k-points) on 16 vCPUs, summing to 68 s.", "BoltzTraP2, band interpolation and Boltzmann transport (8 atoms, 14 bands, 193 irreducible k-points): 7 s on 4 vCPUs (AMD EPYC).", "BoltzTraP2, band interpolation and search for valleys (8 atoms, 14 bands, 193 irreducible k-points): 3 s on 4 vCPUs (AMD EPYC).", "Together these used 19 vCPU-minutes."]}}